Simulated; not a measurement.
{"formula": "NaNd(SO4)2", "space_group": "P-1", "property": "vacancy", "of": {"defect": "Na vacancy", "charge": 0}, "method": {"name": "r²SCAN supercell, relaxed in a fixed cell", "program": "our DFT code", "known_error": "In 25 pure metals the vacancy's energy was 0.3 eV from the measured one on average and up to 1.1 eV off, and five vacancies other than O's in compounds with a gap were 0.2 to 1.1 eV too low; no alloy or metallic compound was checked, and of magnetic compounds only two oxides, whose O vacancies were 0.3 and 0.9 eV too high."}, "notes": ["It is in a supercell of 96 atoms that repeats every 10.6 Å.", "The 4f electrons of Nd are held in the core, so a vacancy's electrons or holes can't change their number here. If they do in the real crystal, the vacancy takes less energy.", "In the compound the chemical potential of Na is at most its element's, and wherever it is lower, the vacancy costs less by as much.", "Only the neutral defect was calculated, though in a crystal with a gap a charged one may cost less.", "The remaining notes are on the crystal's structure and ground state.", "Nd is calculated as trivalent, with its 4f electrons held in the core, so their moment and levels are left out. Its PAW file is pslibrary's, regenerated with an added f projector that was set by agreement with VASP.", "The gap in r²SCAN is usually too narrow, but the 4f levels that are left out, above all Pr's and Tb's, can really lie inside a wide gap, and make the real one narrower still."], "caution": "Some of these results are doubtful; see the notes after them.", "values": {"formation_energy_with_its_atom_put_in_its_element_eV": 5.88, "the_same_with_no_atom_moved_eV": 6.13, "element_as": "bcc Na (space group Im-3m)", "change_of_net_moment_without_4f_moments_muB": 1.0}, "structure": {"cell": {"a": 6.313, "b": 6.952, "c": 7.123, "alpha": 99.05, "beta": 96.35, "gamma": 90.7}, "sites": [["Na", "2i", 0.0595, 0.193, 0.2876], ["Nd", "2i", 0.3618, 0.6947, 0.2048], ["S", "2i", 0.1323, 0.3177, 0.7856], ["S", "2i", 0.4361, 0.7873, 0.7144], ["O", "2i", 0.0023, 0.1608, 0.8406], ["O", "2i", 0.0175, 0.5268, 0.2494], ["O", "2i", 0.247, 0.2458, 0.621], ["O", "2i", 0.2856, 0.7927, 0.5404], ["O", "2i", 0.3026, 0.393, 0.9445], ["O", "2i", 0.3115, 0.794, 0.879], ["O", "2i", 0.4108, 0.0446, 0.2535], ["O", "2i", 0.4399, 0.391, 0.3126]], "relaxed_in": "r²SCAN", "starting_structure": "a measured one from the Crystallography Open Database"}, "ground_state": {"method": "r²SCAN", "program": "our DFT code", "energy_above_hull_meV_per_atom": 0, "magnetic_order_without_4f_moments": "none"}, "notes_on_the_results": {"notes": ["Relaxing moves the nearest atoms: 7 O by 0.03 to 0.19 Å outwards.", "The crystal's gap in r²SCAN is 6.31 eV, and the vacancy leaves 1.0 holes in the valence band or near it. Electrons or holes crowd the band of so small a cell, and an estimate of that, 0.03 eV, has been taken off the energy.", "Many real oxides, nitrides and halides trap a hole on one or two anions beside a cation's vacancy, and a functional without exact exchange tends to spread it. So such a vacancy's empty levels may lie much deeper in the gap, and nothing here shows that it is a shallow acceptor.", "A learned potential (PET-OMat) gave DFT its first guess, and found no other low minimum by pushing the atoms around this vacancy."]}, "run_times": {"this_property": ["The learned potential PET-OMat, relaxations of a supercell with a vacancy (95 atoms, 1 defect position): 3.0 min on 16 vCPUs (AMD EPYC).", "Our DFT code, r²SCAN relaxation in a fixed cell, 3 runs (8 k-points, 5 steps): from 44 s (96 atoms) to 94 s (95 atoms, spin-polarised) on 16 vCPUs (Intel Xeon), summing to 3.5 min.", "Our DFT code, r²SCAN single point, 5 runs: from 12 s (24 atoms, 72 k-points) to 1.9 min (95 atoms, 18 k-points, spin-polarised) on 16 vCPUs (Intel Xeon), summing to 5.6 min.", "Our DFT code, r²SCAN single point (24 atoms, 32 k-points): 16 s on 4 vCPUs (Intel Xeon).", "Together these used 3.3 vCPU-hours.", "Its runs, timed or not, include those on the perfect crystal, but not any shared ones behind its element's energy."]}}